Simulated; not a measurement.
{"formula": "SnGe2F6", "space_group": "C2/c", "property": "surface energy and band edges", "of": {"face": "(1 1 1)", "terminations": ["2 F, with F at 0.37 Å beneath it as cut", "F, with F at 0.46 Å and F at 0.58 Å beneath it as cut"]}, "method": {"name": "r²SCAN+rVV10 on a slab", "program": "dft"}, "notes": ["The cut breaks 3.5 Ge–F (1.88 to 1.96 Å) and 3.5 Sn–F (2.40 Å) bonds per nm², for the two new faces together.", "The slab's two sides differ, so its energy and stress are their means, and any pair of numbers is in the order of the terminations.", "The slab is bare and stoichiometric. A learned potential (PET-OMat) chose its cut.", "The values leave out spin–orbit coupling.", "The remaining notes are on the crystal's structure and ground state.", "The gap of a halide in r²SCAN+rVV10 is typically 25 to 35% too narrow, by our tests."], "caution": "Some of these results are doubtful; see the notes after them.", "structure": {"cell": {"a": 10.652, "b": 9.67, "c": 7.577, "beta": 132.75}, "sites": [["Sn", "4e", 0, 0.1089, 0.25], ["Ge", "8f", 0.1555, 0.3749, 0.0901], ["F", "8f", 0.1058, 0.0701, 0.7139], ["F", "8f", 0.2062, 0.4032, 0.3788], ["F", "8f", 0.2293, 0.1965, 0.183]], "relaxed_in": "r²SCAN+rVV10", "starting_structure": "a calculated one from the Alexandria database", "slab": {"atoms": 108, "thickness_A": 19.9, "surface_cell": {"a": 7.19, "b": 12.28, "gamma": 77.3}}}, "values": {"mean_surface_energy_J_per_m2": null, "ionisation_energy_eV": null, "electron_affinity_eV": null}, "ground_state": {"method": "r²SCAN+rVV10", "program": "dft", "energy_above_hull_meV_per_atom": 81, "magnetic_order": "none"}, "notes_on_the_results": {"notes": ["As cut, the slab has an electric field inside, from a polar cut or from charge that passes between its sides, and it wasn't relaxed. Another termination of this face needn't have one. Such a field tilts a slab's levels, and makes its energy depend on its thickness. So its figures are unreliable, and none is given as a value.", "The remaining notes are on the crystal's structure and ground state.", "Started from a learned potential's guess instead, DFT relaxes the crystal into another form, with space group C2/c and 17.38 Å³ per atom, which is 10 meV per atom lower, and which the energy above the hull doesn't count."], "on_the_method": {"known_error": "None applies, since it gives no value."}}, "run_times": {"this_property": ["The learned potential PET-OMat, first guess at the structure, which DFT may not use (18 atoms): 17 s on 4 vCPUs (AMD EPYC).", "The learned potential PET-OMat, screening and relaxations of candidate slabs, 3 runs (at most 128 atoms): from 2.9 min (1 face) to 12 min (13 faces) on 16 vCPUs, summing to 19 min.", "r²SCAN+rVV10 relaxation in a fixed cell, 7 runs (cell with vacuum): from 26 s (36 atoms, 9 k-points, 9 steps) to 2.5 min (108 atoms, 6 k-points, 11 steps) on 16 vCPUs, summing to 9.8 min.", "r²SCAN+rVV10 single point, 10 runs: from 12 s (36 atoms, 9 k-points, cell with vacuum) to 14 min (108 atoms, 40 k-points, cell with vacuum) on 16 vCPUs, summing to 18 min.", "r²SCAN+rVV10 single point, 3 runs (18 atoms): from 10 s (36 k-points) to 14 s (48 k-points) on 4 vCPUs (AMD EPYC), summing to 37 s.", "r²SCAN+rVV10 single point with band energies, 3 runs (cell with vacuum): from 36 s (54 atoms, 9 k-points, bands at 20 k-points) to 1.9 min (108 atoms, 6 k-points, bands at 17 k-points) on 16 vCPUs (AMD EPYC), summing to 3.2 min.", "r²SCAN+rVV10 single point with band energies (18 atoms, 3×3×3 k-mesh, bands at 1 k-point): 7 s on 4 vCPUs (AMD EPYC).", "HSE06 single point with band energies (18 atoms, 3×3×3 k-mesh, bands at 4 k-points): 22 s on 16 vCPUs (AMD EPYC).", "Together these used 13 vCPU-hours.", "These runs were for 5 cuts of its faces together."]}}